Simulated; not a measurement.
{"formula": "NaMgH3", "space_group": "Pnma", "property": "band gap", "method": {"name": "HSE06, without phonons or spin–orbit coupling, but for the values that name the coupling", "program": "dft"}, "structure": {"cell": {"a": 5.415, "b": 7.604, "c": 5.333}, "sites": [["Na", "4c", 0.0317, 0.25, 0.5061], ["Mg", "4a", 0, 0, 0], ["H", "4c", -0.0245, 0.25, 0.08], ["H", "8d", 0.2075, 0.5418, 0.2938]], "relaxed_in": "r²SCAN", "starting_structure": "a measured one from the Crystallography Open Database"}, "values": {"band_gap_eV": 4.53, "gap_type": "direct", "valence_top_at": "Γ", "conduction_bottom_at": "Γ", "least_direct_gap_eV": 4.53, "band_gap_with_spin_orbit_eV": 4.53}, "ground_state": {"method": "r²SCAN", "program": "dft", "energy_above_hull_meV_per_atom": 0, "band_gap_eV": 4.14, "magnetic_order": "none"}, "notes_on_the_results": {"notes": ["Spin–orbit coupling doesn't change the gap in r²SCAN on this structure, and so is taken not to change HSE06's."], "on_the_method": {"known_error": "In our tests on crystals other than halides to which it gave 4 to 6 eV, HSE06 missed 14 measured band gaps by 0.4 eV on average, nearly always too narrow, and 28 edges of absorption by as much, either way."}}, "run_times": {"this_property": ["HSE06 single point with band energies (20 atoms, 24 k-points, bands at 3 k-points): 16 s on 16 vCPUs (AMD EPYC).", "r²SCAN+SOC single point with band energies (20 atoms, 36 k-points, with a search for the band edges over many further k-points): 8 s on 16 vCPUs (AMD EPYC).", "Together these used 6.4 vCPU-minutes.", "Of these, the runs added for a study of the band edges with spin–orbit coupling (methods run: r²SCAN+SOC) used 2.1 vCPU-minutes.", "A calculation may also rest on runs that weren't added for it."]}}